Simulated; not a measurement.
{"material": "Zn(0001) on ScN(001) (rock salt structure)", "family": "metal films on covalent crystals", "design": {"metal": "Zn(0001)", "substrate": "ScN(001)"}, "interface": "Zn(0001) on ScN(001) (rock salt structure)", "metal_structure": "hcp", "model": "A clean film on a clean face, at 0 K. It is strained to a common cell with at least six of its atoms to a layer, and never to a smaller one or a multiple of that, even where the two lattices match, so it usually meets the face at many different sites. The work of adhesion is the work to part them, or twice the metal's surface energy if that is less. The contact angle follows from it by the Young–Dupré equation.", "method": "r²SCAN+rVV10 with PAW at 450 eV, in the DFT code. The learned potential PET-MAD searched for the face's reconstruction and the film's placing, and DFT relaxed the lowest that it found, with the ceramic's lower half held and the film's outer layers rigid. There is no dipole correction. Each material's crystal and surface energy, and an insulator's band edges, were calculated once beforehand, and aren't among this design's timed runs.", "check_against_measurements": {"summary": "This method failed its check. The work of adhesion was compared with published wetting, mostly read at second hand. Nearly all is of liquid drops, whose works were divided by 0.78, the median ratio of the liquids' measured tensions to the calculated surface energies. On 27 pairs, changes were 0.65 J/m² off, where 0.45 was allowed and predicting none gives 0.61, and the values were 0.7 J/m² too high on average, perhaps because the measured faces were oxidised. Changes of metal on one crystal were 0.44 off, against 0.70, and changes of crystal 0.92, against 0.36. The angle was not scored, and the height and the barrier are unchecked. Only six of the listed crystals were compared, and no film of Sb, Bi or a compound.", "properties": {}}, "warnings": ["A barrier below about 1 eV may be no barrier at all, since r²SCAN's Fermi level stops near its own conduction edge, which lies up to 0.8 eV below HSE06's."], "caution": "Some of these results are doubtful; see the notes after them.", "work_of_adhesion_J_per_m2": 1.15, "work_to_part_J_per_m2": 1.17, "work_to_part_before_sides_relax_J_per_m2": 1.86, "work_to_part_by_PET_MAD_J_per_m2": 1.0, "given_back_as_sides_relax_J_per_m2": {"film": 0.65, "ceramic": 0.04}, "contact_angle_degrees": 0, "metal_surface_energy_J_per_m2": 0.58, "ceramic_surface_energy_mean_of_both_faces_J_per_m2": 1.58, "first_layer_above_highest_ceramic_atom_angstrom": 2.55, "first_layer_to_nearest_ceramic_atom": {"Zn–Sc": {"least_angstrom": 2.82, "mean_angstrom": 3.0, "film_atoms": 14, "film_atoms_near_the_least": 14, "near_means_within_angstrom": 0.35}, "Zn–N": {"least_angstrom": 2.1, "mean_angstrom": 2.86, "film_atoms": 14, "film_atoms_near_the_least": 7, "near_means_within_angstrom": 0.35}}, "in_the_top_angstrom_of_a_cell_of_the_bare_face": "1 N and 1 Sc", "area_angstrom2": 80.6, "film_principal_strains": [-0.0098, -0.02], "angle_as_laid_between_film_shortest_in_plane_bond_and_face_shortest_repeat_degrees": 15.3, "k_mesh": [6, 2, 1], "electron_barrier_with_HSE06_edges_eV": -0.27, "ceramic_HSE06_gap_on_its_mesh_eV": 0.91, "barrier_range_over_the_middle_atoms_eV": 0.44, "barrier_definition": "The bulk's HSE06 conduction edge, lined up on the electrostatic potential at the slab's middle atoms, less the slab's r²SCAN+rVV10 Fermi level. The range is the span of those atoms' line-ups. That span is between single sites of a thin, relaxed slab, and isn't the mean's error. In 173 test designs the innermost atoms alone moved the mean by at most about 0.25 eV.", "bulk_HSE06_and_r2SCAN_edges_seconds_on_16_CPUs": 4, "crystals": ["ScN is indexed in Fm-3m, with a = 4.489 Å, as DFT relaxed it. It started from the Crystallography Open Database's entry 1539297, which PET-MAD relaxed first."], "structure_relaxed_by_PET_MAD": {"cell_angstrom": [[3.174, 3.174, 0.0], [-12.697, 12.697, 0.0], [0.0, 0.0, 27.779]], "elements": ["Sc", "Sc", "Sc", "Sc", "Sc", "Sc", "Sc", "Sc", "N", "N", "N", "N", "N", "N", "N", "N", "Sc", "Sc", "Sc", "Sc", "Sc", "Sc", "Sc", "Sc", "N", "N", "N", "N", "N", "N", "N", "N", "Sc", "Sc", "Sc", "Sc", "Sc", "Sc", "Sc", "Sc", "N", "N", "N", "N", "N", "N", "N", "N", "Sc", "Sc", "Sc", "Sc", "Sc", "Sc", "Sc", "Sc", "N", "N", "N", "N", "N", "N", "N", "N", "Zn", "Zn", "Zn", "Zn", "Zn", "Zn", "Zn", "Zn", "Zn", "Zn", "Zn", "Zn", "Zn", "Zn", "Zn", "Zn", "Zn", "Zn", "Zn", "Zn", "Zn", "Zn", "Zn", "Zn", "Zn", "Zn", "Zn", "Zn", "Zn", "Zn", "Zn", "Zn", "Zn", "Zn", "Zn", "Zn", "Zn", "Zn", "Zn", "Zn", "Zn", "Zn", "Zn", "Zn", "Zn", "Zn", "Zn", "Zn", "Zn", "Zn", "Zn", "Zn", "Zn", "Zn", "Zn", "Zn"], "positions_angstrom": [[-7.936, 11.11, 5.506], [-11.11, 11.11, 5.506], [-4.761, 7.936, 5.506], [-7.936, 7.936, 5.506], [-1.587, 4.761, 5.506], [-4.761, 4.761, 5.506], [1.587, 1.587, 5.506], [-1.587, 1.587, 5.506], [-9.523, 9.523, 5.5], [-9.523, 12.698, 5.5], [-6.349, 6.349, 5.5], [-6.349, 9.523, 5.5], [-3.174, 3.175, 5.5], [-3.174, 6.349, 5.5], [-0.0, 0.0, 5.5], [-0.0, 3.175, 5.5], [-9.523, 9.523, 7.69], [-9.523, 12.697, 7.69], [-6.349, 6.349, 7.69], [-6.349, 9.523, 7.69], [-3.174, 3.174, 7.69], [-3.174, 6.349, 7.69], [0.0, 0.0, 7.69], [-0.0, 3.174, 7.69], [-7.936, 11.11, 7.69], [-11.11, 11.11, 7.69], [-4.762, 7.936, 7.69], [-7.936, 7.936, 7.69], [-1.587, 4.762, 7.69], [-4.762, 4.762, 7.69], [1.587, 1.587, 7.69], [-1.587, 1.587, 7.69], [-7.946, 11.12, 9.925], [-11.113, 11.114, 9.942], [-4.753, 7.927, 9.925], [-7.937, 7.936, 9.916], [-1.586, 4.761, 9.926], [-4.759, 4.76, 9.943], [1.585, 1.589, 9.926], [-1.588, 1.588, 9.918], [-9.528, 9.528, 9.966], [-9.519, 12.694, 9.97], [-6.345, 6.345, 9.966], [-6.35, 9.522, 9.928], [-3.18, 3.181, 9.945], [-3.18, 6.355, 9.97], [0.004, -0.004, 9.944], [-0.001, 3.175, 9.945], [-9.524, 9.521, 12.174], [-9.524, 12.699, 12.166], [-6.352, 6.35, 12.174], [-6.348, 9.525, 12.06], [-3.13, 3.131, 12.126], [-3.173, 6.35, 12.168], [-12.743, 12.742, 12.126], [-0.0, 3.175, 12.159], [-7.92, 11.098, 12.164], [-11.117, 11.115, 12.167], [-4.778, 7.954, 12.168], [-7.945, 7.928, 12.11], [-1.585, 4.759, 12.136], [-4.758, 4.758, 12.169], [1.582, 1.591, 12.136], [-1.589, 1.586, 12.072], [-2.661, 2.64, 15.175], [0.008, 3.185, 15.249], [-4.503, 4.502, 14.263], [-1.707, 4.874, 14.242], [-6.258, 6.177, 15.312], [-3.414, 6.593, 15.314], [-7.892, 7.988, 14.231], [-5.136, 8.211, 14.266], [-9.695, 9.633, 15.308], [-7.658, 10.752, 14.262], [-11.383, 11.37, 14.264], [-9.289, 12.446, 15.319], [-13.229, 13.211, 15.176], [-11.001, 14.167, 14.241], [-2.859, 3.978, 17.539], [-0.372, 4.644, 17.493], [-4.686, 5.764, 17.441], [-2.157, 6.444, 17.594], [-6.512, 7.623, 17.566], [-4.05, 8.301, 17.504], [-8.233, 9.341, 17.552], [-5.813, 10.041, 16.454], [-10.086, 11.171, 17.46], [-7.552, 11.803, 17.496], [-11.876, 12.997, 17.534], [-9.41, 13.703, 17.592], [-1.035, 2.122, 17.389], [-11.212, 15.484, 17.488], [-2.473, 2.504, 19.908], [0.021, 3.185, 19.908], [-4.287, 4.318, 19.908], [-1.793, 4.999, 19.908], [-6.101, 6.132, 19.908], [-3.607, 6.813, 19.908], [-7.915, 7.946, 19.908], [-5.42, 8.626, 19.908], [-9.729, 9.76, 19.908], [-7.234, 10.44, 19.908], [-11.542, 11.574, 19.908], [-9.048, 12.254, 19.908], [-13.356, 13.388, 19.908], [-10.862, 14.068, 19.908], [-2.851, 3.94, 22.279], [-0.357, 4.621, 22.279], [-4.665, 5.754, 22.279], [-2.171, 6.435, 22.279], [-6.479, 7.568, 22.279], [-3.984, 8.248, 22.279], [-8.292, 9.382, 22.279], [-5.798, 10.062, 22.279], [-10.106, 11.196, 22.279], [-7.612, 11.876, 22.279], [-11.92, 13.01, 22.279], [-9.426, 13.69, 22.279], [-1.037, 2.127, 22.279], [-11.24, 15.504, 22.279]]}, "structure_relaxed_by_DFT": {"cell_angstrom": [[3.174, 3.174, 0.0], [-12.697, 12.697, 0.0], [0.0, 0.0, 27.779]], "elements": ["Sc", "Sc", "Sc", "Sc", "Sc", "Sc", "Sc", "Sc", "N", "N", "N", "N", "N", "N", "N", "N", "Sc", "Sc", "Sc", "Sc", "Sc", "Sc", "Sc", "Sc", "N", "N", "N", "N", "N", "N", "N", "N", "Sc", "Sc", "Sc", "Sc", "Sc", "Sc", "Sc", "Sc", "N", "N", "N", "N", "N", "N", "N", "N", "Sc", "Sc", "Sc", "Sc", "Sc", "Sc", "Sc", "Sc", "N", "N", "N", "N", "N", "N", "N", "N", "Zn", "Zn", "Zn", "Zn", "Zn", "Zn", "Zn", "Zn", "Zn", "Zn", "Zn", "Zn", "Zn", "Zn", "Zn", "Zn", "Zn", "Zn", "Zn", "Zn", "Zn", "Zn", "Zn", "Zn", "Zn", "Zn", "Zn", "Zn", "Zn", "Zn", "Zn", "Zn", "Zn", "Zn", "Zn", "Zn", "Zn", "Zn", "Zn", "Zn", "Zn", "Zn", "Zn", "Zn", "Zn", "Zn", "Zn", "Zn", "Zn", "Zn", "Zn", "Zn", "Zn", "Zn", "Zn", "Zn"], "positions_angstrom": [[-7.936, 11.11, 5.506], [-11.11, 11.11, 5.506], [-4.761, 7.936, 5.506], [-7.936, 7.936, 5.506], [-1.587, 4.761, 5.506], [-4.761, 4.761, 5.506], [1.587, 1.587, 5.506], [-1.587, 1.587, 5.506], [-9.523, 9.523, 5.5], [-9.523, 12.698, 5.5], [-6.349, 6.349, 5.5], [-6.349, 9.523, 5.5], [-3.174, 3.175, 5.5], [-3.174, 6.349, 5.5], [-0.0, 0.0, 5.5], [-0.0, 3.175, 5.5], [-9.523, 9.523, 7.69], [-9.523, 12.697, 7.69], [-6.349, 6.349, 7.69], [-6.349, 9.523, 7.69], [-3.174, 3.174, 7.69], [-3.174, 6.349, 7.69], [0.0, 0.0, 7.69], [0.0, 3.174, 7.69], [-7.936, 11.11, 7.69], [-11.11, 11.11, 7.69], [-4.762, 7.936, 7.69], [-7.936, 7.936, 7.69], [-1.587, 4.762, 7.69], [-4.762, 4.762, 7.69], [1.587, 1.587, 7.69], [-1.587, 1.587, 7.69], [-7.946, 11.119, 9.93], [-11.115, 11.115, 9.947], [-4.754, 7.926, 9.93], [-7.937, 7.936, 9.919], [-1.582, 4.758, 9.931], [-4.756, 4.758, 9.947], [1.583, 1.592, 9.93], [-1.586, 1.588, 9.92], [-9.528, 9.528, 9.967], [-9.52, 12.694, 9.975], [-6.344, 6.344, 9.966], [-6.352, 9.521, 9.932], [-3.177, 3.179, 9.949], [-3.177, 6.352, 9.975], [0.004, -0.003, 9.948], [0.001, 3.176, 9.947], [-9.527, 9.522, 12.176], [-9.525, 12.7, 12.168], [-6.353, 6.345, 12.172], [-6.35, 9.524, 12.056], [-3.127, 3.132, 12.12], [-3.17, 6.349, 12.167], [-12.741, 12.744, 12.119], [0.003, 3.177, 12.177], [-7.917, 11.092, 12.165], [-11.124, 11.121, 12.174], [-4.782, 7.954, 12.162], [-7.948, 7.925, 12.108], [-1.585, 4.764, 12.142], [-4.75, 4.751, 12.175], [1.588, 1.589, 12.141], [-1.586, 1.59, 12.077], [-2.592, 2.576, 15.123], [0.004, 3.176, 15.232], [-4.492, 4.513, 14.258], [-1.698, 4.868, 14.242], [-6.258, 6.18, 15.247], [-3.435, 6.637, 15.252], [-7.901, 7.979, 14.207], [-5.136, 8.224, 14.251], [-9.693, 9.651, 15.252], [-7.623, 10.742, 14.262], [-11.382, 11.371, 14.26], [-9.251, 12.413, 15.259], [-13.298, 13.282, 15.118], [-11.002, 14.172, 14.241], [-2.862, 3.959, 17.543], [-0.381, 4.635, 17.472], [-4.686, 5.745, 17.382], [-2.165, 6.435, 17.531], [-6.492, 7.636, 17.508], [-4.046, 8.292, 17.473], [-8.216, 9.367, 17.498], [-5.74, 10.109, 16.614], [-10.098, 11.179, 17.439], [-7.556, 11.814, 17.459], [-11.892, 12.999, 17.516], [-9.416, 13.702, 17.53], [-1.052, 2.109, 17.388], [-11.221, 15.481, 17.47], [-2.476, 2.504, 19.841], [0.018, 3.184, 19.841], [-4.29, 4.318, 19.841], [-1.796, 4.998, 19.841], [-6.104, 6.132, 19.841], [-3.61, 6.812, 19.841], [-7.918, 7.946, 19.841], [-5.424, 8.626, 19.841], [-9.732, 9.759, 19.841], [-7.238, 10.44, 19.841], [-11.546, 11.573, 19.841], [-9.052, 12.254, 19.841], [-13.36, 13.387, 19.841], [-10.866, 14.067, 19.841], [-2.854, 3.94, 22.211], [-0.36, 4.62, 22.211], [-4.668, 5.754, 22.211], [-2.174, 6.434, 22.211], [-6.482, 7.568, 22.211], [-3.988, 8.248, 22.211], [-8.296, 9.381, 22.211], [-5.802, 10.062, 22.211], [-10.11, 11.195, 22.211], [-7.616, 11.876, 22.211], [-11.924, 13.009, 22.211], [-9.429, 13.69, 22.211], [-1.04, 2.126, 22.211], [-11.243, 15.503, 22.211]]}, "work_of_adhesion_is_capped": "The calculated work to part is larger than the metal's own work of cohesion, so the work of adhesion is the latter. The work to part is the interface's, and a margin of under about 0.1 J/m² doesn't settle which would break first.", "notes_on_the_results": {"known_limit": "The size of a negative barrier is unsure. Such a value says only that this method finds no barrier, with r²SCAN+rVV10's Fermi level above even HSE06's bulk conduction edge. Electrons can then enter the ceramic and bend its bands over 1 to 3 nm, so the value depends on the depth at which it's read, which here is the middle of a thin slab. On TiO₂ and titanates, and less so on NaTaO₃ and WO₃, a negative value may come more from the line-up than from bending, as it depends on which atoms place the edge. Which atoms place the edge correctly wasn't established.", "warnings": ["With so narrow a gap in HSE06, the slab probably has next to none in r²SCAN, so the barrier means little."]}, "run_times": ["search of a film's placings with PET-MAD (120 atoms): 91 s on 16 vCPUs (Intel Xeon).", "r²SCAN+rVV10 relaxation of a slab, 5 runs (56 to 120 atoms): 95 to 756 s each on 16 vCPUs (Intel Xeon).", "r²SCAN+rVV10 levels of a slab (120 atoms): 197 s on 16 vCPUs (Intel Xeon)."]}